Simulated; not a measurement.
{"step": "(Cp)* → cyclo[CCHCHCHCH]* + H*", "abbreviations": {"Cp": "cyclopentadienyl, C5H5"}, "face": "Ir(100)", "about": "Part of a network of reactions for the thermal atomic layer deposition of Ir on itself. The slab was cut from the crystal at rev-vdW-DF2's lattice (a = 3.859 Å), and is 7.7 Å thick, with its lowest 60% of atoms held. In rev-vdW-DF2 its surface energy is 22% above that of the lowest face that was tried, (111). In rev-vdW-DF2's tests of this slab with Cl, CO and an adatom, a finer k-mesh than the energies' moved an energy of adsorption by up to 0.009 eV (0.5%), a wider cell (where the site was the same) by 0.02 eV (0.9%), and more held layers by 0.06 eV (3.3%), where the percentages are of those energies' mean size. This face is as it was cut. A real clean Ir(100) takes on a denser, nearly hexagonal top layer, which many adsorbates undo, and which wasn't calculated.", "method": "Plane-wave PAW DFT in our DFT code. rev-vdW-DF2 made the structures and vibrations, from starts that learned potentials proposed, and r²SCAN+rVV10, optB88-vdW and RPBE are single points on those structures. optB88-vdW is close kin to rev-vdW-DF2, so their agreement shows little, and RPBE has no dispersion, so it binds large fragments too weakly. A star marks what is adsorbed. Each fragment is alone in its cell on a clean face, where a film that grows is crowded and rough. Energies are electronic, with no zero-point energy unless they say so. The slab is Ir80, with its lowest 48 atoms held, in a cell of 1.19 nm² by 25 Å, with a dipole correction. Its k-mesh is 2×2 shifted for structures and 3×3 shifted for energies, which are extrapolated from a Gaussian smearing of 0.2 eV. Each energy had a search for lower electronic states. rev-vdW-DF2's also tested for a magnet, and the other methods have spin only where it found one. Wavenumbers are with the slab held still, so by the reduced mass the stretch of a bond to one of its atoms is too low, by up to about half where that atom is much the lighter. Reactants and products are each at their lowest found, and apart, from runs that aren't among those timed here. Atoms count as bonded within 1.22 times the sum of their covalent radii plus 0.1 Å, and hollows of different stacking aren't told apart.", "search": "The learned potential PET-MAD began 18 scans and 40 guesses with the bonds half made, and refined the lowest, which it also tried at 24 other places. Another learned potential climbed from 32 copies of the lowest tops. DFT tried 4 of the lowest paths, and a lower one may exist. Moves between sites and conformers are taken to be faster than the step. One calculator jumped between all these structures, which is the likely cause of any warning on its trajectory's energy.", "known_errors": ["Against 15 barriers of small molecules on Ru, Rh, Ir and NiAl, derived from measurements (three are those of functionals that match molecular beams, one of them RPBE), the mean absolute error was 0.41 eV (46% of the mean size) in rev-vdW-DF2, 0.50 (55%) in r²SCAN+rVV10, 0.35 (39%) in optB88-vdW and 0.16 (18%) in RPBE. On average rev-vdW-DF2 put the 7 from the gas 0.56 eV (77%) too low, the 5 splittings on the surface 0.29 eV (31%) too low and the 3 recombinations 0.28 eV (22%) too high. In rev-vdW-DF2, 29 differences between them of over 0.2 eV (0.87 on average) were 58% off, and 86% had the right sign. So rev-vdW-DF2 missed our pass mark (0.2 eV and 25%, with differences under 50% off and 85% right in sign). RPBE met it. Trends between faces are barely tested. No measured case had a halogen, a precursor or a large ligand, or was on Mo or a silicide.", "A random 162 steps were searched again on PET-MAD alone, about three times as hard and from another seed. In rev-vdW-DF2 its top was over 0.1 eV lower (about 14% of a typical barrier) in 24, and that much higher in 11. Only 10 of the lower ones were converged saddles that lead to the products, and those were at most 0.5 eV lower.", "As a test of the program alone, VASP made r²SCAN+rVV10 single points on the same structures for 1099 steps of smaller fragments without spin. Its barriers differed from our DFT code's by a mean 0.004 eV (0.6% of their mean size), and by at most 0.03."], "outcome": "The top is a saddle that was converged on DFT's forces, with a negative curvature along its mode. DFT relaxations from its two sides gave the structures before and after it. Those could stop at 0.05 eV/Å, so either may be a shelf and no true minimum.", "top_above_the_reactants_eV": {"rev-vdW-DF2": 1.29, "r²SCAN+rVV10": 1.31, "optB88-vdW": 1.32, "RPBE": 1.33, "range": "0.04 eV, 3% of their mean size (0.03 eV without RPBE)"}, "reaction_energy_eV": {"rev-vdW-DF2": 0.57, "r²SCAN+rVV10": 0.51, "optB88-vdW": 0.6, "RPBE": 0.62, "range": "0.11 eV, 19% of their mean size (0.09 eV without RPBE)", "signs": "agree"}, "rates": {"about": "By transition-state theory, at kT/h over the highest in free energy of the top and the two sides, with no tunnelling, diffusion or count of equivalent paths. Where two fragments meet, a constant is per site, and is to be multiplied by both coverages. The adsorbate's atoms vibrate harmonically on a rigid slab, with imaginary modes and those under 50 cm⁻¹ raised to that, which understates the entropy of what is loosely bound.", "°C": [200, 300, 400], "forward": {"rev-vdW-DF2_zero_point_change_to_the_top_eV": -0.17, "rev-vdW-DF2_prefactor_over_the_top_at_300_°C_per_s": "1.1e+13", "log10_rate_constant_per_s": {"rev-vdW-DF2": [1.0, 3.2, 4.8], "r²SCAN+rVV10": [0.8, 3.0, 4.6], "optB88-vdW": [0.7, 2.9, 4.5], "RPBE": [0.7, 2.9, 4.5], "range": [0.3, 0.3, 0.3], "range_without_RPBE": [0.3, 0.3, 0.3]}}, "backward": {"rev-vdW-DF2_zero_point_change_to_the_top_eV": -0.03, "rev-vdW-DF2_prefactor_over_the_top_at_300_°C_per_s": "1.4e+13", "log10_rate_constant_per_s": {"rev-vdW-DF2": [5.6, 7.0, 8.0], "r²SCAN+rVV10": [4.8, 6.3, 7.4], "optB88-vdW": [5.7, 7.0, 8.0], "RPBE": [5.8, 7.1, 8.1], "range": [1.0, 0.8, 0.7], "range_without_RPBE": [0.9, 0.7, 0.6]}}}, "in_rev-vdW-DF2": {"apart": {"(Cp)*": "C to 1 Ir (×5)", "cyclo[CCHCHCHCH]*": "C to 1 Ir (×5)", "H*": "H to 2 Ir"}, "along_the_path": {"before": {"eV_against_the_top_on_the_structures_mesh": -1.28, "parting_C5–H6_Å": 1.1, "bonded": "C to 1 Ir (×5)"}, "top": {"eV_against_the_top_on_the_structures_mesh": 0.0, "parting_C5–H6_Å": 1.62, "bonded": "C to 1 Ir (×5); H to 1 Ir"}, "after": {"eV_against_the_top_on_the_structures_mesh": -0.57, "parting_C5–H6_Å": 2.59, "bonded": "C to 1 Ir (×5); H to 2 Ir"}}, "at_the_top": {"bonds_to_the_slab_Å": {"C1–Ir(s)": [2.26], "C3–Ir(s)": [2.13], "C5–Ir(s)": [2.01], "H6–Ir(s)": [1.65], "C7–Ir(s)": [2.13], "C9–Ir(s)": [2.27]}, "own_bonds_Å": {"C1–C3": 1.48, "C3–C5": 1.47, "C5–C7": 1.47, "C1–C9": 1.43, "C7–C9": 1.48}, "bader_charge_e": -0.14, "bader_charges_e": {"C1": -0.08, "C3": -0.11, "C5": -0.13, "C7": -0.11, "C9": -0.08}, "work_function_eV": {"clean": 5.81, "with_it": 4.88}, "d_band_centre_of_the_bonded_atoms_when_clean_eV": -2.02, "largest_move_of_a_slab_atom_Å": 0.31, "wavenumbers_cm-1": "920i 90 177 187 318 319 362 404 593 613 736 751 752 798 819 885 926 935 982 1029 1091 1212 1213 1284 1341 1905 3030 3031 3104 3116", "structure_Å": "C1 0.00 0.00 2.23; H2 -0.12 0.99 2.66; C3 1.33 -0.63 2.03; H4 2.20 -0.35 2.63; C5 1.03 -2.05 1.77; H6 2.18 -3.19 1.90; C7 -0.38 -2.34 2.03; H8 -0.67 -3.21 2.63; C9 -1.01 -1.01 2.23; H10 -2.00 -0.89 2.66; Ir(s) -0.93 -0.08 0.16; Ir(s) 1.87 -0.14 0.03; Ir(s) 1.98 -2.99 0.27; Ir(s) -0.87 -2.88 0.03"}}, "run_times": ["a search for a fragment's poses with the learned potential PET-MAD (90 atoms): 502 s on 16 vCPUs (AMD EPYC).", "a search for a step's saddles with the learned potential PET-MAD (90 atoms): 859 s on 16 vCPUs (Intel Xeon).", "rev-vdW-DF2 search for a saddle and its ends in our DFT code, with the learned potential PET-MAD choosing the steps, 2 runs (90 atoms): 508 to 1,549 s each on 16 vCPUs (AMD EPYC, Intel Xeon).", "rev-vdW-DF2 relaxation of a slab in our DFT code (80 atoms): 58 s on 16 vCPUs (Intel Xeon).", "rev-vdW-DF2 single point on a slab in our DFT code, with a search for lower electronic states, 3 runs (80 to 90 atoms): 29 to 960 s each on 16 vCPUs (AMD EPYC, Intel Xeon).", "r²SCAN+rVV10 single point on a slab in our DFT code, with a search for lower electronic states, 2 runs (80 to 90 atoms): 193 to 257 s each on 16 vCPUs (AMD EPYC).", "optB88-vdW single point on a slab in our DFT code, with a search for lower electronic states, 2 runs (80 to 90 atoms): 49 to 86 s each on 16 vCPUs (AMD EPYC).", "RPBE single point on a slab in our DFT code, with a search for lower electronic states, 2 runs (80 to 90 atoms): 56 s each on 16 vCPUs (AMD EPYC).", "searches for saddles and their ends with a learned potential, and not DFT (90 atoms): 6 s on one shared H100.", "rev-vdW-DF2 force constants of an adsorbate by finite differences in our DFT code, 2 runs (90 atoms): 574 to 709 s each on 16 vCPUs (AMD EPYC, Intel Xeon)."]}